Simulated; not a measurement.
{"film": "amorphous In–Zn oxide (In:Zn = 2:1)", "defect": "an oxygen vacancy", "method": "Plane-wave PAW DFT in VASP 6.6.1, with the potentials In_d, Ga_d_GW, Zn, O and H, at 450 eV, in a periodic amorphous cell of about 72 metal atoms, made self-consistent at the one k-point (¼, ¼, ¼). Each run begins with a rough one in PBEsol, which in a charged cell gives a BRMIX warning, as it starts from neutral atoms. Every run is a single point at a structure that r²SCAN relaxed in our DFT code, in a cell that a learned potential had quenched. A defect's structure is a minimum from a search about one site. It needn't be the lowest there, nor its charge the stable one. The cell has one defect for about 100 O, and a uniform background cancels any charge. Its O are matched to the perfect film's by the least movement, which also names any vacant site, and a distance from the defect is from the nearest of that site and its H. r²SCAN and LAK are meta-GGAs, and HSE06 is a screened hybrid. A quadrupole coupling, as NMR sees it, is C_Q = eQV_zz/h, where V_zz is the largest principal value in size of the electric field gradient at the nucleus, with the atoms at rest and no spin. η is that tensor's asymmetry, from 0 to 1, and near 1 the sign of C_Q means little. Q is 2.85783 for ²H, −25.58 for ¹⁷O, 772 for ¹¹⁵In, 107 for ⁷¹Ga and 122 for ⁶⁷Zn, in mb (Pyykkö, Mol. Phys. 116, 1328, 2018), the last good to 8%. The cores are frozen, so their polarisation is left out. The atoms described are any H, any hydroxyl's O, the nearest metal to any H on metal and, where electrons are trapped, the nearby metal or pair of metals whose spheres gain most s electrons in r²SCAN. Beside an H, those must also match the metals that hold the electrons in our DFT code. If that leaves no O or no metal, the most changed one is added, which is that within 4 Å whose 1s level the defect moves most, up or down. In, Ga and Zn count as bonded to O within 2.65, 2.35 and 2.5 Å, and to H within 2.45, 2.2 and 2.25, and H to O within 1.3.", "film's_making": "The film is modelled by 8 cubic, periodic and stoichiometric cells of 168 atoms, with no surface and no hydrogen of their own. A learned potential cooled each from a melt, at 30 K/ps from 1,900 to 700 K, at no pressure. Most compositions were cooled more slowly, but those like this one then tend to crystallise. r²SCAN relaxed the cells to zero pressure, though a cube keeps a shear stress of about 1 GPa, and aged them: it put a vacancy (neutral, and +2) or a proton at each O, or a hydride beside each metal atom, relaxed, undid that and relaxed again, and kept any form that was over 0.04 eV lower with no O–O or metal–metal bond. A wider search can still find lower ones. A sputtered or ALD film isn't made so, and its structure may differ.", "known_errors": "Against PySCF's r²SCAN with all electrons in 11 small molecules, the gradients at In, Ga and Zn were on average 10 to 12% too small with the usual potentials, and 2 to 4% with semicore ones, which free the next s and p shells. With either they were about 4% too small at O, and 3% too large at H. In four cells of amorphous InGaZnO₄, semicore potentials raised In's by 10%, Ga's by 9% and Zn's by 4%. No value here is corrected for that. In five defects' cells with the usual potentials, a cutoff of 600 eV or four k-points moved an element's in r²SCAN by under 1% on average. No larger cell was tried, and no second code has repeated a film.", "lab_check": "Against seven measured couplings of Zn, Ga and O in crystalline oxides and hydroxides, r²SCAN's median miss was 20%, which misses our bar of 15%, LAK's 20% and HSE06's 18%. r²SCAN's were 20 to 26% too small at three Ga, 43% at the one Zn, and up to 17% too large at three O. With semicore potentials, which we tried afterwards, its median miss was 18%. We found none at In or H, or in a film.", "series": "Quadrupole couplings: oxygen vacancies in amorphous In–Zn oxide (In:Zn = 2:1)", "cell": {"name": "cell 3, site 109", "atoms_with_no_defect": "In48 Zn24 O96", "side_Å": 13.03, "film's_density_g/cm³": 6.48}, "charge": "0", "metals_about_the_vacant_site_in_the_perfect_film": "In4", "atoms_within_4_Å_of_the_defect_or_described_below,_by_their_numbers_in_this_cell,_xyz_in_Å": "the vacant site: 0.00 0.00 0.00; In 24: -1.60 -0.23 -0.41; In 38: 1.21 -1.71 -1.15; O 131: -0.61 -1.15 -2.02; In 42: 1.14 0.17 2.17; O 106: 1.83 1.66 0.89; O 151: 2.00 -1.53 0.86; In 25: 1.70 1.94 -1.11; O 140: 2.56 -0.07 -1.51; O 102: -2.37 1.40 -1.63; O 73: 0.16 -1.57 2.84; O 159: 0.53 1.31 -2.93; O 162: -2.64 -2.13 -0.50; O 79: 0.37 -3.52 -0.17; O 95: -0.01 1.65 3.17; Zn 67: -1.75 3.12 -0.84; In 4: 0.97 -3.12 1.76; O 123: 0.24 3.51 -1.27; O 135: -2.41 2.76 1.17; Zn 65: -1.43 1.26 -3.34; In 8: -3.34 0.91 1.74", "about_this_form": ["In r²SCAN this form's highest filled level lies 0.3 to 0.7 eV under the conduction edge. ", "The film doesn't go back once this defect is undone, so its changes include a lasting rearrangement."], "nuclei": [{"nucleus": "¹⁷O of atom 131", "is": "the most changed O within 4 Å", "neighbours_(and_how_many_O_each_metal_has)": "In at 2.10 Å (5 O), In at 2.11 Å (3 O), In at 2.29 Å (6 O)", "from_the_defect_Å": 2.41, "in_the_perfect_film": "In at 2.13 Å (5 O), In at 2.16 Å (6 O), In at 2.18 Å (6 O)", "moved_from_there_Å": 0.46, "in_the_perfect_film_in_r²SCAN": {"C_Q_MHz": 3.36, "η": 0.79}, "C_Q_MHz": {"r²SCAN": 5.21, "LAK": 4.98, "HSE06": 5.4}, "η": {"r²SCAN": 0.75, "LAK": 0.77, "HSE06": 0.78}}, {"nucleus": "¹¹⁵In of atom 24", "is": "a metal with a share of the trapped electrons", "neighbours": "O at 2.11, 2.17 and 2.18 Å; nearest metal In at 2.99 Å", "from_the_defect_Å": 1.66, "in_the_perfect_film": "O at 2.09, 2.10, 2.11, 2.13 and 2.24 Å; nearest metal In at 3.12 Å", "moved_from_there_Å": 0.61, "s_electrons_gained_in_r²SCAN": 0.2, "in_the_perfect_film_in_r²SCAN": {"C_Q_MHz": 199, "η": 0.55}, "C_Q_MHz": {"r²SCAN": -294, "LAK": -302, "HSE06": -319}, "η": {"r²SCAN": 0.9, "LAK": 0.85, "HSE06": 0.89}}], "other_atoms_within_4_Å": {"columns": "the atom (and its neighbours), its distance from the defect in Å, C_Q in MHz in the perfect film in r²SCAN, the same here in r²SCAN, LAK and HSE06, and η here in r²SCAN", "rows": ["In 38 (5 O, was 6 O) 2.39 -90 -71 -72 -75 0.15", "In 42 (5 O, was 6 O) 2.46 -180 287 282 302 0.64", "O 106 (In3) 2.63 2.74 4.92 4.51 5.18 0.06", "O 151 (In3Zn) 2.66 1.98 -2.35 -2.23 -2.43 0.60", "In 25 (6 O, was 5 O) 2.81 325 334 331 349 0.68", "O 140 (In4) 2.98 2.27 2.68 2.59 2.77 0.70", "O 102 (In2Zn2) 3.20 1.45 -1.23 -1.16 -1.33 0.96", "O 73 (In2Zn) 3.24 4.58 4.63 4.15 4.98 0.55", "O 159 (In3Zn) 3.25 2.16 1.44 1.35 1.52 0.58", "O 162 (In4) 3.43 -2.60 -2.76 -2.67 -2.86 0.85", "O 79 (In4) 3.54 -2.69 -2.52 -2.35 -2.69 0.88", "O 95 (In3) 3.58 5.54 6.12 5.64 6.44 0.43", "Zn 67 (4 O) 3.68 -8.2 -15.4 -15.6 -15.8 0.99", "In 4 (4 O) 3.71 307 361 358 380 0.31", "O 123 (In3Zn) 3.74 -2.36 -2.01 -2.05 -1.95 0.78", "O 135 (In3Zn, was In2Zn) 3.84 5.28 -2.32 -2.16 -2.46 0.63", "Zn 65 (4 O) 3.85 -13.8 -14.1 -14.3 -15.0 0.60", "In 8 (5 O) 3.88 312 153 151 159 0.92"]}, "run_times": ["r²SCAN ground state, with core levels and field gradients, in VASP, 2 runs (167 to 168 atoms): 613 to 779 s each on 16 vCPUs (Intel Xeon).", "LAK ground state, with core levels and field gradients, in VASP (167 atoms): 822 s on 16 vCPUs (Intel Xeon).", "HSE06 ground state, with core levels and field gradients, in VASP (167 atoms): 2,318 s on 16 vCPUs (Intel Xeon)."]}